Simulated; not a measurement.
{"material": "amorphous Al₀.₈Zr₀.₂O₁.₆ on 4H-SiC", "family": "amorphous insulators on GaN and silicon carbide", "design": {"channel": "4H-SiC", "host": "Al", "guest": "Zr", "share": 0.2, "nitrogen": 0}, "what": "one cell of amorphous Al₀.₈Zr₀.₂O₁.₆", "formula": "Al36Zr9O72", "method": "Quenched from the melt with the learned potential PET-MAD, which also gave the vibrations, and relaxed with its cell in r²SCAN (our DFT code). The gap with vibrations is from one snapshot, so its difference from the gap at rest is noisy. A gap is at Γ. It passes over one filled level for every 20 anions, and up to as many empty ones that are spread over fewer than ten atoms. Our DFT code is version 0.2.0, and VASP is version 6.6.1, in our patched build r10. PET-MAD gives forces in two ways, as the gradient of its energy and by a quicker direct prediction, which needn't agree with it. This cell was quenched with the gradient, and the glasses in the method's own check against measurements with the direct forces. The optical permittivity is from r²SCAN in VASP.", "check_against_measurements": {"summary": "Barriers for holes were compared with 18 photoemission values from three groups, mostly of simple oxides on GaN. A change of insulator within one group's values was 0.63 eV off, against 1.03 eV for predicting no change, but among the metal oxides alone it was hardly better than predicting no change. Barriers for electrons failed the same check (1.6 eV off, no better than no change), and oxynitrides, the interface's own dipole and the other properties are unchecked.", "properties": {"barrier for holes": {"bar": "missed, with an error in a change of 0.63 eV, where 0.5 was allowed and predicting no change gives 1.03", "least_change_taken_as_resolved": "0.65 eV"}}, "failed": {"barrier for electrons": "an error in a change of 1.63 eV, against a bar of 0.50 and 1.60 for predicting no change"}}, "known_limit": "Against 12 measured cases on GaN and SiC, ten of this method's conduction edges were within about 0.8 eV, as often high as low. MgO's was about 3 eV too low, and that of an oxide of Al and Ti 1.5 eV too high. So a change in the barrier for electrons between insulators was no better than predicting none.", "caveats": ["By our own rule, a cell is partly crystallised if its cations' strongest Bragg peak is over half a perfect crystal's. Glassy ones have 0.15 to 0.4 of it, and some lie between.", "The hybrid's gaps of these glasses can miss those of real films by about 2 eV either way. Silica's is 9.9 eV against a measured 8.9 (Afanas'ev and Stesmans, 2000), and MgO's barriers on GaN are 2.3 eV for holes and 0.1 for electrons, against a measured 1.2 and 2.8 (Supardan and colleagues, 2019)."], "quench_ps": 13.8, "partly_crystallised": false, "density_g_cm3": 3.542, "optical_permittivity_zz": 3.012, "gap_ev": {"r2scan": 4.584, "hse06": 5.661, "dielectric_dependent_pbe0": 7.206, "dielectric_dependent_pbe0_with_vibrations": 6.779}, "cations": {"Al": {"anions_around": 4.5, "median_bond_angstrom": 1.811}, "Zr": {"anions_around": 6.222, "median_bond_angstrom": 2.114}}, "largest_force_left_ev_angstrom": 0.052, "structure_from_learned_potential": {"lattice_angstrom": [[11.137, 0.0, 0.0], [0.0, 11.137, 0.0], [0.0, 0.0, 11.137]], "sites_fractional": [["O", 0.1792, 0.8226, 0.1092], ["Al", 0.9569, 0.2987, 0.8434], ["O", 0.238, 0.8505, 0.4689], ["O", 0.5404, 0.8856, 0.1596], ["Al", 0.8185, 0.5878, 0.2018], ["O", 0.2988, 0.6555, 0.6286], ["Zr", 0.3349, 0.4749, 0.6759], ["Zr", 0.7028, 0.2184, 0.9643], ["Al", 0.501, 0.5672, 0.4018], ["O", 0.9848, 0.9254, 0.1813], ["O", 0.3578, 0.7998, 0.245], ["Al", 0.0323, 0.0483, 0.7756], ["O", 0.5807, 0.4178, 0.3475], ["Al", 0.5644, 0.4438, 0.1844], ["O", 0.9922, 0.7624, 0.9551], ["O", 0.2621, 0.4402, 0.8269], ["Al", 0.2824, 0.9711, 0.8251], ["Al", 0.366, 0.7945, 0.5551], ["O", 0.9468, 0.1407, 0.3124], ["Zr", 0.8234, 0.752, 0.9859], ["O", 0.9882, 0.6985, 0.3133], ["O", 0.3796, 0.8986, 0.9287], ["O", 0.7708, 0.9934, 0.2268], ["O", 0.3465, 0.1035, 0.7619], ["O", 0.3896, 0.7011, 0.0458], ["Al", 0.5809, 0.868, 0.7192], ["O", 0.8756, 0.4871, 0.5465], ["O", 0.0409, 0.3778, 0.2055], ["Al", 0.9128, 0.7804, 0.6592], ["O", 0.7399, 0.903, 0.9908], ["O", 0.006, 0.8992, 0.4266], ["Al", 0.6239, 0.6277, 0.7784], ["O", 0.3766, 0.4832, 0.4665], ["O", 0.2832, 0.8696, 0.7004], ["O", 0.3058, 0.2471, 0.9825], ["O", 0.4835, 0.904, 0.5974], ["O", 0.1341, 0.9842, 0.8763], ["Al", 0.6605, 0.2098, 0.509], ["Al", 0.1441, 0.9839, 0.1271], ["O", 0.232, 0.3537, 0.355], ["O", 0.8098, 0.742, 0.1709], ["Zr", 0.403, 0.1705, 0.0992], ["Al", 0.3095, 0.0325, 0.3511], ["Al", 0.0394, 0.4668, 0.0759], ["O", 0.3103, 0.0133, 0.105], ["Al", 0.8663, 0.5186, 0.7037], ["Al", 0.7985, 0.0477, 0.7041], ["Zr", 0.1448, 0.7976, 0.3047], ["O", 0.6688, 0.9874, 0.7648], ["O", 0.8279, 0.1466, 0.0588], ["O", 0.1084, 0.0468, 0.6287], ["O", 0.6734, 0.7476, 0.6629], ["Al", 0.8902, 0.1933, 0.4478], ["O", 0.1179, 0.2178, 0.7914], ["O", 0.8552, 0.7295, 0.51], ["Al", 0.3865, 0.8687, 0.0963], ["Al", 0.9372, 0.5989, 0.4347], ["O", 0.4502, 0.3287, 0.188], ["O", 0.6421, 0.5788, 0.4804], ["O", 0.5038, 0.5147, 0.7414], ["O", 0.8945, 0.6614, 0.7551], ["Al", 0.7247, 0.4391, 0.4444], ["Al", 0.7451, 0.4797, 0.0015], ["O", 0.5121, 0.7461, 0.8074], ["Al", 0.1962, 0.3178, 0.8981], ["Al", 0.1089, 0.9107, 0.5458], ["O", 0.0252, 0.2633, 0.4894], ["O", 0.8293, 0.5254, 0.3412], ["O", 0.0704, 0.7808, 0.6352], ["O", 0.6716, 0.8189, 0.3784], ["Zr", 0.8615, 0.8554, 0.3118], ["O", 0.6322, 0.3622, 0.044], ["Zr", 0.4191, 0.3075, 0.3657], ["O", 0.7187, 0.4993, 0.7397], ["Al", 0.6912, 0.724, 0.5055], ["Al", 0.0304, 0.4028, 0.5677], ["O", 0.0559, 0.3602, 0.9582], ["O", 0.6825, 0.5393, 0.1459], ["O", 0.5369, 0.1763, 0.4087], ["O", 0.2275, 0.7063, 0.867], ["O", 0.7011, 0.6199, 0.924], ["Al", 0.2209, 0.5028, 0.4044], ["O", 0.4506, 0.9669, 0.3733], ["Al", 0.4776, 0.0456, 0.5088], ["Al", 0.4785, 0.1837, 0.729], ["O", 0.8917, 0.5334, 0.068], ["Al", 0.1961, 0.74, 0.7175], ["O", 0.7957, 0.1163, 0.5568], ["Al", 0.1318, 0.7145, 0.9996], ["O", 0.1883, 0.3757, 0.6032], ["O", 0.6394, 0.3543, 0.5704], ["O", 0.3948, 0.2965, 0.6519], ["O", 0.4641, 0.7233, 0.4412], ["Al", 0.6069, 0.3946, 0.7151], ["O", 0.3172, 0.1704, 0.2702], ["O", 0.5885, 0.2646, 0.8082], ["Al", 0.3393, 0.6481, 0.1879], ["O", 0.9721, 0.4014, 0.722], ["O", 0.575, 0.106, 0.0534], ["O", 0.9101, 0.9337, 0.7098], ["O", 0.5642, 0.1239, 0.614], ["Zr", 0.2243, 0.1993, 0.6337], ["O", 0.771, 0.2862, 0.4114], ["O", 0.4612, 0.565, 0.2405], ["Al", 0.5114, 0.8322, 0.3166], ["O", 0.0762, 0.1293, 0.1243], ["O", 0.1496, 0.5775, 0.0719], ["Al", 0.9131, 0.0731, 0.1697], ["O", 0.8178, 0.3583, 0.9097], ["O", 0.3193, 0.1065, 0.4978], ["O", 0.8966, 0.1466, 0.7973], ["Al", 0.3831, 0.7435, 0.8967], ["O", 0.1779, 0.9827, 0.2897], ["Zr", 0.1046, 0.2377, 0.2746], ["Al", 0.6623, 0.9739, 0.1083], ["O", 0.0799, 0.5302, 0.475], ["O", 0.2283, 0.6231, 0.3028]]}, "structure_after_r2scan": {"lattice_angstrom": [[10.819, 0.033, -0.106], [0.033, 11.217, 0.016], [-0.106, 0.016, 11.376]], "sites_fractional": [["O", 0.1834, 0.8284, 0.1021], ["Al", 0.9644, 0.297, 0.8411], ["O", 0.2322, 0.8459, 0.471], ["O", 0.5341, 0.8882, 0.1647], ["Al", 0.8222, 0.584, 0.2043], ["O", 0.2975, 0.6555, 0.628], ["Zr", 0.334, 0.4757, 0.673], ["Zr", 0.7058, 0.2191, 0.9648], ["Al", 0.4981, 0.5686, 0.3964], ["O", 0.986, 0.9232, 0.1859], ["O", 0.3516, 0.7926, 0.2438], ["Al", 0.0235, 0.0369, 0.7706], ["O", 0.5831, 0.4202, 0.3438], ["Al", 0.5635, 0.4441, 0.1823], ["O", 0.9859, 0.7571, 0.959], ["O", 0.2646, 0.4519, 0.8236], ["Al", 0.2843, 0.969, 0.8227], ["Al", 0.365, 0.7922, 0.5557], ["O", 0.9441, 0.1465, 0.3096], ["Zr", 0.8158, 0.7499, 0.0005], ["O", 0.9902, 0.7053, 0.3258], ["O", 0.3797, 0.8985, 0.9315], ["O", 0.767, 0.994, 0.2276], ["O", 0.3509, 0.0975, 0.759], ["O", 0.3909, 0.7029, 0.0461], ["Al", 0.5804, 0.8653, 0.721], ["O", 0.8734, 0.485, 0.5451], ["O", 0.0484, 0.3823, 0.1974], ["Al", 0.9065, 0.7784, 0.6593], ["O", 0.7286, 0.8987, 0.9962], ["O", 0.9927, 0.9149, 0.4305], ["Al", 0.6277, 0.6245, 0.7787], ["O", 0.3775, 0.4841, 0.4654], ["O", 0.2895, 0.8664, 0.7018], ["O", 0.3177, 0.2509, 0.9731], ["O", 0.4877, 0.9003, 0.5937], ["O", 0.1322, 0.9811, 0.8689], ["Al", 0.66, 0.2126, 0.5093], ["Al", 0.1433, 0.9849, 0.1326], ["O", 0.2301, 0.3565, 0.3566], ["O", 0.8092, 0.7383, 0.1795], ["Zr", 0.402, 0.1718, 0.0984], ["Al", 0.3095, 0.0429, 0.3509], ["Al", 0.0511, 0.4716, 0.0723], ["O", 0.3096, 0.0162, 0.1072], ["Al", 0.8712, 0.5156, 0.6999], ["Al", 0.7889, 0.0503, 0.7021], ["Zr", 0.1494, 0.7994, 0.3065], ["O", 0.66, 0.9895, 0.7684], ["O", 0.8297, 0.1376, 0.0565], ["O", 0.1041, 0.0462, 0.6312], ["O", 0.6783, 0.7471, 0.6642], ["Al", 0.8924, 0.1872, 0.4479], ["O", 0.1239, 0.2254, 0.7918], ["O", 0.8522, 0.7286, 0.511], ["Al", 0.3772, 0.8666, 0.0971], ["Al", 0.9364, 0.6019, 0.439], ["O", 0.4497, 0.3277, 0.1865], ["O", 0.6414, 0.5787, 0.4787], ["O", 0.506, 0.5141, 0.7405], ["O", 0.9115, 0.6538, 0.7461], ["Al", 0.7276, 0.4395, 0.4461], ["Al", 0.7494, 0.4773, 0.0024], ["O", 0.5153, 0.7444, 0.8081], ["Al", 0.2062, 0.3262, 0.8912], ["Al", 0.103, 0.9143, 0.5445], ["O", 0.0294, 0.2579, 0.4921], ["O", 0.8326, 0.5247, 0.3419], ["O", 0.0679, 0.7884, 0.6343], ["O", 0.6685, 0.8202, 0.3802], ["Zr", 0.8561, 0.8562, 0.318], ["O", 0.6335, 0.3617, 0.044], ["Zr", 0.4197, 0.3123, 0.3615], ["O", 0.7232, 0.4964, 0.7411], ["Al", 0.6832, 0.7248, 0.5062], ["Al", 0.0291, 0.3988, 0.5653], ["O", 0.0656, 0.3697, 0.9543], ["O", 0.6836, 0.5384, 0.1425], ["O", 0.533, 0.1776, 0.4099], ["O", 0.2265, 0.709, 0.8654], ["O", 0.7052, 0.6163, 0.923], ["Al", 0.2192, 0.5046, 0.4029], ["O", 0.448, 0.967, 0.3756], ["Al", 0.4766, 0.043, 0.5101], ["Al", 0.4849, 0.1781, 0.7299], ["O", 0.8982, 0.5364, 0.0714], ["Al", 0.1954, 0.741, 0.7172], ["O", 0.7956, 0.1143, 0.5556], ["Al", 0.135, 0.7199, 0.9963], ["O", 0.1897, 0.3734, 0.6036], ["O", 0.6376, 0.3557, 0.5696], ["O", 0.3972, 0.2954, 0.6618], ["O", 0.4627, 0.7233, 0.4406], ["Al", 0.6087, 0.3925, 0.7131], ["O", 0.3112, 0.1759, 0.2684], ["O", 0.5999, 0.261, 0.8041], ["Al", 0.3244, 0.6402, 0.177], ["O", 0.9717, 0.3938, 0.7173], ["O", 0.574, 0.1084, 0.0546], ["O", 0.8998, 0.9314, 0.7091], ["O", 0.5662, 0.1238, 0.6111], ["Zr", 0.2226, 0.1981, 0.6358], ["O", 0.7729, 0.2865, 0.4157], ["O", 0.4535, 0.5614, 0.2374], ["Al", 0.5046, 0.8328, 0.3161], ["O", 0.0754, 0.1292, 0.1287], ["O", 0.1672, 0.5852, 0.0765], ["Al", 0.9115, 0.0703, 0.1736], ["O", 0.8248, 0.3555, 0.9152], ["O", 0.3146, 0.1052, 0.498], ["O", 0.8951, 0.1453, 0.7936], ["Al", 0.3873, 0.7451, 0.8998], ["O", 0.1806, 0.9807, 0.2913], ["Zr", 0.1038, 0.2413, 0.2721], ["Al", 0.6561, 0.975, 0.1101], ["O", 0.0804, 0.5285, 0.4782], ["O", 0.2226, 0.6221, 0.3027]]}, "run_times": ["r²SCAN and HSE06 on the channel's crystal in our DFT code (8 atoms): 8 s on 16 vCPUs (Intel Xeon).", "melt and quench of the insulator on the channel with PET-MAD, 10 runs (284 atoms): 899 to 1,147 s each on 16 vCPUs (AMD EPYC, Intel Xeon).", "r²SCAN relaxation of the stack in our DFT code, 10 runs (380 atoms): 129 to 370 s each on 16 vCPUs (AMD EPYC, Intel Xeon).", "melt, quench and vibrations of the glass with PET-MAD, on its energy's gradient, 6 runs (117 atoms): 4,792 to 5,523 s each on 4 vCPUs (AMD EPYC).", "r²SCAN relaxation of the glass in our DFT code, 6 runs (117 atoms): 91 to 323 s each on 16 vCPUs (AMD EPYC, Intel Xeon).", "levels of the glass in our DFT code, once with HSE06 and twice with dielectric-dependent PBE0, 6 runs (117 atoms): 148 to 467 s each on 16 vCPUs (AMD EPYC, Intel Xeon)."]}